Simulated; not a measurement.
{"reaction": "TeCl(OSiMe3) → TeCl + OSiMe3", "what": "Loss of OSiMe3 from chloro(trimethylsiloxo)tellurium as a radical, in the gas", "ligands": {"OSiMe3": "trimethylsiloxo"}, "about": "Each species is calculated as one uncharged molecule in vacuum, in its lowest form found, whatever its form in a real solid, liquid or vapour. Molecules are chosen to fill series, and some have never been made.", "series": ["Loss of OSiMe3 from MCl(OSiMe3) as a radical, in the gas", "Loss of X from TeClX as a radical, in the gas", "Loss of OSiMe3 from Te(OSiMe3)Z as a radical, in the gas"], "method": {"program": "The DFT code, in Gaussian basis sets, with all electrons and scalar relativity (X2C).", "structures": "Shapes, conformers and spins were searched with the learned potential OrbMol-v2. The lowest few of each spin were then relaxed in PBE0-D3(BJ), which also gave the harmonic vibrations. That used x2c-TZVPPall on C and H, and the energies' basis on other atoms.", "energies": "Single points on those structures, each with a search for lower electronic states, in x2c-TZVPPall (quadruple zeta from K on) with added diffuse functions, and with no counterpoise correction. Open shells are unrestricted, and so is a singlet where that lowers it. Each species has the spin that is lowest in ωB97M-V, which is the main method. ωB97M(2) is a double hybrid.", "CCSD(T)": "On restricted Hartree–Fock orbitals, in x2c-TZVPPall, plus MP2's change on going to x2c-QZVPPall with added diffuse functions. Hf to Hg instead have cc-pwCVTZ-PP and cc-pwCVQZ-PP, with core potentials. The valence is correlated, with any shells just under it, and the rest is frozen. It isn't extrapolated to a complete basis.", "thermal_terms": "An ideal gas at 1 bar, of rigid rotors with PBE0-D3(BJ)'s unscaled harmonic vibrations. The entropy of modes under about 100 cm⁻¹ is damped by Grimme's formula. Only one conformer counts, so entropies and free energies of floppy molecules are rough. All the methods share these terms, and the spin–orbit shift.", "charges_and_bond_orders": "Intrinsic charges and spin populations come from the DFT code's own form of intrinsic atomic orbitals, and bond orders are Wiberg–Mayer indices in similar orbitals.", "spin_orbit_coupling": "Its shift is that of self-consistent two-component PBE0, in a triple-zeta basis with spin–orbit core potentials on heavy atoms. A light degenerate radical has its first-order lowering instead, and a free F, Cl or Br atom has its hydride's shift plus that lowering (an atom's from the DFT code's built-in PBE atom)."}, "check_against_measurements": "This reaction counts as unchecked, as the check had too few cases like it. On 36 measured main-group bond enthalpies (nearly all to H, halogens or alkyls, and none of them to Ga or In), ωB97M-V is off by a mean of 10 kJ/mol (3.1%), and passes the marks that were set beforehand.", "check_of_the_search": "Of 139 random reactions that were searched again, with 2.5 times the effort and other random starts, 0 of 263 species and 2 of 32 saddles came out over 4 kJ/mol lower. The largest fall in a barrier was 41 kJ/mol (13%). The reaction enthalpies moved by a mean of 0.1 kJ/mol (0.04%). That leaves out 1 whose repeat hadn't ended.", "doubts": ["TeCl has a degenerate ground state, whose spin–orbit lowering (about 22 kJ/mol to first order) is treated only roughly, and may be missed in part or wholly. Every method shares that error."], "products_less_reactants": {"enthalpy_at_298_K_kJ_per_mol": {"ωB97M-V": 272.8, "PBE0-D3(BJ)": 267.2, "r²SCAN-D4": 261.1, "ωB97M(2)": 285.9, "CCSD(T)": 283.3}, "agreement": "The 5 values agree on its sign. They span 25 kJ/mol, or 9% of ωB97M-V's.", "its_parts_kJ_per_mol": {"ωB97M-V electronic energy": 303.9, "spin–orbit shift": -25.2, "PBE0-D3(BJ) zero-point energy": -7.2, "heating to 298 K": 1.3}, "PBE0-D3(BJ)_entropy_at_298_K_J_per_mol_K": 161, "ωB97M-V_Gibbs_energy_at_1_bar_kJ_per_mol": {"298 K": 225, "500 K": 190, "700 K": 155}, "D3(BJ)_dispersion's_part_of_PBE0's_value_kJ_per_mol": 14.9}, "the_broken_bond_in_PBE0-D3(BJ)": {"ligand": "OSiMe3", "distances_Å": {"Te–O": 1.927}, "bond_order": 0.84, "relaxed_force_constant_N_per_m": 352, "ligand's_intrinsic_charge_e": -0.4, "ligand's_Bader_charge_e": -0.54, "electronic_energy_to_part_the_unrelaxed_fragments_kJ_per_mol": 300, "their_relaxation_afterwards_kJ_per_mol": {"the rest": 0, "the ligand": -1}}, "ceilings_on_the_rate": {"method": "A rough ceiling, as no path was searched: the equilibrium constant, times the rate at which the two products would rejoin if every collision of hard spheres 5 Å across did so, and at most kT/h. A barrier to rejoining, a change of spin or the need to line up makes the real rate lower, perhaps by powers of ten. It's the forward rate alone, in the high-pressure limit, so a small molecule at a reactor's pressure can be far slower, and a surface far faster. The rates aren't checked against measurements, and an error of 10 kJ/mol changes one 8-fold at 300 °C. The methods share their entropies, whose error can be tenfold too, and isn't in the spread.", "200 °C": {"log10_of_the_rate_per_s": {"ωB97M-V": -11.8, "PBE0-D3(BJ)": -11.2, "r²SCAN-D4": -10.5, "ωB97M(2)": -13.2, "CCSD(T)": -12.9}, "spread_across_methods_in_powers_of_ten": 2.7, "in_ωB97M-V": {"set_by": "the products' parting", "ΔH_kJ_per_mol": 271, "log10_of_the_prefactor_of_exp(−ΔH/RT)_per_s": 18.2}}, "300 °C": {"log10_of_the_rate_per_s": {"ωB97M-V": -6.5, "PBE0-D3(BJ)": -6.0, "r²SCAN-D4": -5.4, "ωB97M(2)": -7.7, "CCSD(T)": -7.5}, "spread_across_methods_in_powers_of_ten": 2.3, "in_ωB97M-V": {"set_by": "the products' parting", "ΔH_kJ_per_mol": 271, "log10_of_the_prefactor_of_exp(−ΔH/RT)_per_s": 18.2}}, "400 °C": {"log10_of_the_rate_per_s": {"ωB97M-V": -2.8, "PBE0-D3(BJ)": -2.4, "r²SCAN-D4": -1.9, "ωB97M(2)": -3.8, "CCSD(T)": -3.6}, "spread_across_methods_in_powers_of_ten": 1.9, "in_ωB97M-V": {"set_by": "the products' parting", "ΔH_kJ_per_mol": 270, "log10_of_the_prefactor_of_exp(−ΔH/RT)_per_s": 18.1}}}, "species": [{"species": "TeCl(OSiMe3)", "name": "chloro(trimethylsiloxo)tellurium", "formula": "C3H9ClOSiTe", "spin": "singlet", "starts_relaxed": {"by the learned potential": 32, "by DFT, until clearly higher": 3}, "in_PBE0-D3(BJ)": {"bonds_to_the_centre": [{"ligand": "Cl", "count": 1, "distances_Å": {"Te–Cl": 2.334}, "bond_order": 0.87, "relaxed_force_constant_N_per_m": 222, "ligand's_intrinsic_charge_e": -0.33}, {"ligand": "OSiMe3", "count": 1, "distances_Å": {"Te–O": 1.927}, "bond_order": 0.84, "relaxed_force_constant_N_per_m": 352, "ligand's_intrinsic_charge_e": -0.4}], "angles_degrees": {"Cl–Te–O": [98]}, "centre's_charge_e": {"intrinsic": 0.73, "Bader": 1.02}, "dipole_moment_D": 2.1, "highest_filled_level_eV": -6.16, "orbital_gap_eV": 4.01, "zero_point_energy_kJ_per_mol": 304.9, "entropy_at_298_K_J_per_mol_K": 459, "strongest_harmonic_infrared_bands_[cm⁻¹,km/mol]": [[371, 44], [764, 41], [862, 182], [887, 531], [1275, 101]], "atoms_Å": "Te 0.000 0.000 0.000; Cl -1.216 1.190 -1.598; C -0.896 0.476 3.688; Si -2.170 0.244 2.345; C -2.778 1.894 1.730; C -3.572 -0.836 2.917; O -1.474 -0.616 1.078; H -0.050 1.066 3.329; H -1.328 1.001 4.543; H -0.517 -0.486 4.041; H -1.955 2.505 1.352; H -3.502 1.771 0.922; H -3.260 2.447 2.540; H -4.096 -0.375 3.759; H -4.294 -0.993 2.114; H -3.207 -1.813 3.240"}}, {"species": "TeCl", "name": "tellurium monochloride", "formula": "ClTe", "spin": "doublet", "⟨S²⟩_in_ωB97M-V": 0.753, "starts_relaxed": {"by the learned potential": 8, "by DFT, until clearly higher": 1}, "in_PBE0-D3(BJ)": {"bonds_to_the_centre": [{"ligand": "Cl", "count": 1, "distances_Å": {"Te–Cl": 2.31}, "bond_order": 1.04, "relaxed_force_constant_N_per_m": 254, "ligand's_intrinsic_charge_e": -0.27}], "centre's_charge_e": {"intrinsic": 0.27, "Bader": 0.44}, "centre's_intrinsic_spin_population": 0.92, "dipole_moment_D": 1.35, "highest_filled_level_eV": -6.43, "orbital_gap_eV": 2.1, "zero_point_energy_kJ_per_mol": 2.4, "entropy_at_298_K_J_per_mol_K": 253, "strongest_harmonic_infrared_bands_[cm⁻¹,km/mol]": [[394, 27]], "atoms_Å": "Te 0.000 0.000 0.000; Cl -0.025 -2.109 0.943"}}, {"species": "OSiMe3", "name": "trimethylsiloxyl radical", "formula": "C3H9OSi", "smiles": "C[Si](C)(C)[O]", "spin": "doublet", "⟨S²⟩_in_ωB97M-V": 0.754}], "run_times": ["search over shapes, conformers and spins, with the learned potential OrbMol-v2, 3 runs (2 to 16 atoms): 8 to 61 s each on 4 vCPUs (AMD EPYC).", "PBE0-D3(BJ) relaxations and vibrations, in the DFT code (16 atoms): 301 s on 8 vCPUs (AMD EPYC).", "single points in four functionals, with PBE0's charges and bond orders, in the DFT code (16 atoms): 252 s on 8 vCPUs (AMD EPYC).", "PBE0-D3(BJ) relaxations and vibrations, in the DFT code, 2 runs (2 to 14 atoms): 47 to 65 s each on 4 vCPUs (AMD EPYC).", "single points in four functionals, with PBE0's charges and bond orders, in the DFT code, 2 runs (2 to 14 atoms): 40 to 90 s each on 4 vCPUs (AMD EPYC).", "PBE0 single points without and with spin–orbit coupling, in the DFT code (16 atoms): 25 s on 8 vCPUs (AMD EPYC).", "CCSD(T) in a triple-zeta basis, and MP2 in a quadruple-zeta one, in the DFT code, 2 runs (14 to 16 atoms): 172 to 348 s each on 16 vCPUs (AMD EPYC).", "PBE0 single points without and with spin–orbit coupling, in the DFT code, 2 runs (2 to 14 atoms): 13 to 49 s each on 4 vCPUs (AMD EPYC).", "CCSD(T) in a triple-zeta basis, and MP2 in a quadruple-zeta one, in the DFT code (2 atoms): 16 s on 4 vCPUs (AMD EPYC).", "PBE0-D3(BJ) single points of the two unrelaxed fragments, in the DFT code (14 atoms): 17 s on 4 vCPUs (AMD EPYC)."]}